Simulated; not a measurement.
{"formula": "SnGeTe2", "space_group": "Pm", "property": "Mössbauer parameters", "of": {"nucleus": "119Sn"}, "method": {"name": "r²SCAN+rVV10", "program": "dft", "known_error": "In our tests its isomer shifts missed 27 measured ones by 0.12 mm/s on average, and its splittings were typically a quarter off, and too large for tin(II)."}, "notes": ["The parameters are for atoms at rest. Velocities are for the γ ray of 23.87 keV. The splitting has the sign of eQVzz, for the excited level's tabulated quadrupole moment Q of −132 mb (Stone, IAEA, INDC(NDS)-0833, 2021).", "The isomer shift is against CaSnO₃ or SnO₂, from the density at the nucleus by a straight line that is fitted to the measured shifts of 27 sites. How well it ranks similar crystals hasn't been tested.", "Spin–orbit coupling is left out, which can move the gradients at and beside Sn and Te. In our tests it moved some heavy elements' by next to nothing, and Bi's in Bi₂Se₃ by over half.", "The remaining notes are on the crystal's structure and ground state.", "With spin–orbit coupling a gap in r²SCAN+rVV10 is usually too narrow, so it needn't be nearer the real one than the gap without."], "caution": "The crystal's structure or ground state is in some doubt; see the notes after the results.", "values": {"sites": {"Sn": {"isomer_shift_mm_per_s": 3.41, "quadrupole_splitting_mm_per_s": 0.08, "Vzz_1e21_V_per_m2": -0.92, "asymmetry": 0.6, "Vzz_axis": "at 50° to its shortest bond (to Te)"}}}, "structure": {"cell": {"a": 4.478, "b": 4.32, "c": 6.234, "beta": 92.43}, "sites": [["Sn", "1a", 0, 0, 0], ["Ge", "1b", 0.4589, 0.5, 0.5198], ["Te", "1a", 0.0429, 0, 0.4858], ["Te", "1b", 0.5253, 0.5, 0.9706]], "relaxed_in": "r²SCAN+rVV10", "starting_structure": "an ordered model of a disordered alloy, made by putting other elements into a structure from the Materials Project or the Crystallography Open Database and relaxing it with the learned potential PET-OMat"}, "ground_state": {"method": "r²SCAN+rVV10", "program": "dft", "energy_above_hull_meV_per_atom": 34, "magnetic_order": "none"}, "notes_on_the_results": {"notes": ["By Löwdin's projections, Sn's valence shell holds 1.85 s and 2.03 p electrons, of which the p orbital along the axis of Vzz holds 0.69 electrons, and the two across it 0.67 each on average. These counts move charge from anions to cations, so they compare only between sites with like neighbours, and to about 0.03 electron. In our tests an imbalance of under 0.2 electron followed the gradient poorly. In a few test crystals an s electron was worth about +3.6 mm/s of shift, and a p electron −0.4.", "The remaining notes are on the crystal's structure and ground state.", "In r²SCAN+rVV10, a gap as narrow as this crystal's is often half the real one, or less."]}, "run_times": {"this_property": ["r²SCAN+rVV10 single point with electric field gradients (4 atoms, 336 k-points): 17 s on 4 vCPUs (AMD EPYC).", "r²SCAN+rVV10 single point (4 atoms, 336 k-points): 22 s on 4 vCPUs (AMD EPYC).", "Together these used 2.6 vCPU-minutes."]}}